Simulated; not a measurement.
{"formula": "HoBi2O4I", "space_group": "P4/mmm", "property": "band gap under pressure", "method": {"name": "r²SCAN, from cells of slightly less and more volume with the shape and atoms relaxed, at 0 K", "program": "our DFT code", "known_error": "In our tests of r²SCAN on nine mostly stiff crystals without moments, the gap's dE/d ln V was on average 1.0 eV from the measured one and its dE/dP 7 meV per GPa, though a soft crystal's error per GPa can be many times that; none of those tests used our PAW files with 4f in the core."}, "notes": ["With 4f held in the core, the band edges are those of the other electrons, and the real crystal may have a 4f level between them.", "The slopes leave out spin–orbit coupling, which can change them.", "The remaining notes are on the crystal's structure and ground state.", "Ho is calculated as trivalent, with its 4f electrons held in the core, so their moment and levels are left out. Its PAW file is pslibrary's, regenerated with an added f projector that was set by agreement with VASP.", "The gap in r²SCAN is typically 20 to 30% too narrow, by our tests.", "With spin–orbit coupling a gap in r²SCAN is usually too narrow, so it needn't be nearer the real one than the gap without."], "values": {"gap_slope_with_pressure_meV_per_GPa": 105, "gap_slope_with_log_volume_eV": -7.08, "least_direct_gap_slope_with_log_volume_eV": -7.84, "hydrostatic_bulk_modulus_GPa": 67.2}, "structure": {"cell": {"a": 3.898, "c": 9.672}, "sites": [["Ho", "1a", 0, 0, 0], ["Bi", "2h", 0.5, 0.5, 0.2537], ["O", "4i", 0, 0.5, 0.1404], ["I", "1b", 0, 0, 0.5]], "relaxed_in": "r²SCAN", "starting_structure": "a measured one from the Crystallography Open Database"}, "ground_state": {"method": "r²SCAN", "program": "Our DFT code, and our DFT code for spin–orbit coupling", "energy_above_hull_meV_per_atom": 0, "band_gap_eV": 1.78, "band_gap_with_spin_orbit_eV": 1.35, "magnetic_order_without_4f_moments": "none"}, "notes_on_the_results": {"notes": ["With 2% less and more volume (steps of 0.02 in ln V), and the shape and atoms relaxed, the pressure changes by +1.41 and −1.27 GPa, which is a bulk modulus of 67.2 GPa. Each 1% of volume changes a by 0.18% and c by 0.64%.", "The r²SCAN gap changes by +135 meV when squeezed and by −148 meV when stretched, so dE/d ln V is −7.08 eV and dE/dP is 105.3 meV per GPa.", "The least direct gap changes by +151 meV when squeezed and by −163 meV when stretched, so its dE/d ln V is −7.84 eV and its dE/dP is 116.6 meV per GPa.", "The remaining notes are on the crystal's structure and ground state.", "The earlier builds can't add it with PAW files that hold 4f electrons in the core. The two runs' gaps are 1.35 eV with the coupling and 1.77 eV without it, and the gap that is given adds that change to the ground state's own."]}, "run_times": {"this_property": ["Our DFT code, r²SCAN relaxation in a fixed cell, 5 runs (8 atoms, 256 k-points): from 12 s (1 step) to 24 s (4 steps) on 4 vCPUs (AMD EPYC), summing to 87 s.", "Our DFT code, r²SCAN single point with band energies, 3 runs (8 atoms, bands at 24 k-points): from 6 s (64 k-points) to 7 s (72 k-points) on 4 vCPUs (AMD EPYC), summing to 19 s.", "Together these used 7.1 vCPU-minutes."]}}